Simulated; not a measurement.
{"formula": "KBa2IrO4", "space_group": "I4/mmm", "property": "orbital make-up of the electronic states", "method": {"name": "r²SCAN, with Löwdin's projections of the states", "program": "our DFT code", "known_error": "In our tests on 61 crystals, our DFT code and VASP agreed within 0.05 eV on a centre and 1 point on a share nine times in ten, but another choice of orbitals often changes a share by 10 to 60% of itself, and typically moves a centre by 0.1 eV, or by 0.3 for an early metal's d and 0.7 for a metal's p."}, "notes": ["Our DFT code projects the states on free atoms' orbitals, made orthogonal by Löwdin's method, and our own script averages over energy, so counts and shares are approximate.", "A shell's centre is the mean energy of the middle 80% of its filled states, over all its element's atoms, and its marks are the means around their 10% and 90% points. Its count includes its share of the bonds, so a formally empty shell has one too.", "What a shell has below the lowest energy that is counted, as in the 2s bands of N, O and F, is left out, so its count can be short.", "Energies are from the valence-band top, and states are counted down to −12 eV, or −17 for K 3p and Ba 5p. A shell may have gaps between its marks, so its centre is a mean and needn't be a level. Weight in a distant band can pull a mark far out, and the centre too.", "The shares of the highest filled and the lowest empty state are means over any states that are degenerate with them. Those within 0.3 eV can differ, since a flatter band nearby can outweigh that state.", "The rest of the states lies in shells that aren't named, such as most elements' outer s, or in no orbital, as between the atoms. Most metals' empty p shells aren't projected on, so their neighbours' counts and shares take in part of that weight.", "The empty d shell of Ba is projected on for the shares, and not for the counts.", "The d shell of Ba is wide enough to take in part of the neighbours' states, so its weight in the filled states can be too high.", "These states are calculated without spin–orbit coupling, which would split Ba 5p and Ir 5d.", "The remaining notes are on the crystal's structure and ground state.", "The magnetic orders were compared without spin–orbit coupling, which is strong on Ir, and can change which is lowest.", "r²SCAN can choose the wrong magnetic order, or give one to a crystal that really has none."], "caution": "The crystal's structure or ground state is in some doubt; see the notes after the results.", "values": {"filled_shells": {"K 3p": {"electrons_per_atom": 5.9, "centre_eV": -13.93, "lower_mark_eV": -14.1, "upper_mark_eV": -13.4}, "Ba 5p": {"electrons_per_atom": 5.9, "centre_eV": -12.77, "lower_mark_eV": -13.3, "upper_mark_eV": -12.2}, "Ir 5d": {"electrons_per_atom": 6.9, "centre_eV": -3.32, "lower_mark_eV": -6.2, "upper_mark_eV": -0.4}, "O 2p": {"electrons_per_atom": 5.1, "centre_eV": -3.49, "lower_mark_eV": -5.8, "upper_mark_eV": -1.6}}, "shares_within_0.3_eV_of_the_valence_band_top_percent": {"Ir 5d": 55, "O 2p": 39, "Ba 5d": 4, "the rest": 2}, "shares_within_0.3_eV_of_the_conduction_band_bottom_percent": {"Ir 5d": 61, "O 2p": 30, "Ba 5d": 6, "the rest": 3}, "shares_of_the_highest_filled_state_percent": {"O 2p": 48, "Ir 5d": 47, "Ba 5d": 3, "the rest": 2}, "shares_of_the_lowest_empty_state_percent": {"Ir 5d": 58, "O 2p": 32, "Ba 5d": 7, "the rest": 4}}, "structure": {"cell": {"a": 6.297, "c": 7.185}, "sites": [["K", "2a", 0, 0, 0], ["Ba", "4d", 0, 0.5, 0.25], ["Ir", "2b", 0, 0, 0.5], ["O", "8h", 0.2799, 0.2799, 0]], "relaxed_in": "r²SCAN", "starting_structure": "a calculated one from the Alexandria database"}, "ground_state": {"method": "r²SCAN", "program": "our DFT code", "energy_above_hull_meV_per_atom": 18, "magnetic_order": "antiferromagnetic"}, "notes_on_the_results": {"notes": ["The highest energy at which K 3p holds most of the states is −13.70 eV, with no empty range between that and the next filled states. The highest energy at which Ba 5p holds most of the states is −12.15 eV, and the next band begins 5.40 eV above that.", "The remaining notes are on the crystal's structure and ground state.", "In its magnetic order, a distortion strains the crystal by up to 1.8% and shifts atoms by up to 0.03 Å, which is averaged out in the structure that is given.", "Without a U, the gap in r²SCAN of a compound with moments on an open d shell can be several times too narrow."]}, "run_times": {"this_property": ["Our DFT code, r²SCAN single point with density of states, 2 runs (16 atoms, 144 k-points, 600-point k-mesh for the density of states, spin-polarised): 89 to 96 s each on 16 vCPUs (Intel Xeon).", "Of these, the runs added for the analysis of the shells (methods run: r²SCAN) used 26 vCPU-minutes.", "Of these, the runs added for the analysis of the band edges (methods run: r²SCAN) used 24 vCPU-minutes.", "A calculation may also rest on runs that weren't added for it."]}}